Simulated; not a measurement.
{"formula": "CeRhSn", "space_group": "P-62m", "property": "electric field gradients and quadrupole couplings", "method": {"name": "r²SCAN", "program": "dft", "known_error": "In our tests on 74 crystals, none a known magnet or with a U, 83 quadrupole couplings lay typically 10% from the measured ones, but small ones can be far off, and in four salts with nearly degenerate d orbitals Fe's Mössbauer splittings were mostly 1.6 to 3 times too large."}, "notes": ["The gradients are for atoms at rest. Vzz is the tensor's principal value of largest size. A site's number counts its element's sites in the structure's order.", "Spin–orbit coupling is left out, which can move the gradients at and beside Ce and Sn. In our tests it moved some heavy elements' by next to nothing, and Bi's in Bi₂Se₃ by over half.", "The remaining notes are on the crystal's structure and ground state.", "r²SCAN leaves the 4f electron of trivalent Ce at the Fermi level, which can make an insulator a metal. A partly filled 4f shell has several states in r²SCAN, and a calculation can end in one that is up to 0.1 eV per atom above the lowest.", "r²SCAN can give a metal moments that are too large, or that the real one lacks, and can choose the wrong order."], "caution": "Some of these results are doubtful; see the notes after them.", "values": {"sites": {"Ce": {"Vzz_1e21_V_per_m2": null}, "Rh1": {"Vzz_1e21_V_per_m2": 2.44, "asymmetry": 0.47, "Vzz_axis": "along c"}, "Rh2": {"Vzz_1e21_V_per_m2": 19.8, "asymmetry": 0.1, "Vzz_axis": "along c"}, "Sn": {"Vzz_1e21_V_per_m2": 8.53, "asymmetry": 0.54}}}, "structure": {"cell": {"a": 7.464, "c": 4.092}, "sites": [["Ce", "3f", 0.4153, 0, 0], ["Rh", "1a", 0, 0, 0], ["Rh", "2d", "1/3", "2/3", 0.5], ["Sn", "3g", 0.7501, 0, 0.5]], "relaxed_in": "r²SCAN", "starting_structure": "a calculated one from the Materials Project"}, "ground_state": {"method": "r²SCAN", "program": "dft", "energy_above_hull_meV_per_atom": 0, "magnetic_order": "antiferromagnetic", "kind_of_order_is_decided_in_this_method": false}, "notes_on_the_results": {"notes": ["In 10²¹ V/m², Vzz comes out as −10.5 (asymmetry 0.18) at Ce. That isn't given as a value, since the f shell may be partly filled, and this calculation can't be relied on for which of its orbitals are filled.", "By Löwdin's projections, Rh1's d orbitals hold 8.40 electrons, and dxy + dx²−y² − (dxz + dyz)/2 − dz² is +0.11, with z along the axis of Vzz; Rh2's d orbitals hold 8.40 electrons, and dxy + dx²−y² − (dxz + dyz)/2 − dz² is +0.01, with z along the axis of Vzz. These counts move charge from anions to cations, so they compare only between sites with like neighbours, and to about 0.03 electron. A positive imbalance makes Vzz more positive, but uneven p orbitals, which aren't counted, often outweigh it.", "At Sn, a coarser mesh of k-points may change the gradient by up to a quarter, or by 0.04 × 10²¹ V/m² where it is small.", "The gradients are those of the magnetic state, whose order, uneven filling of the orbitals or slight distortion can give a site a gradient or an asymmetry that the structure's symmetry forbids. Where it makes a site's atoms differ, the largest is given. Vzz runs from −10.5 to −6.1 at Ce and from +8.10 to +8.53 at Sn.", "The remaining notes are on the crystal's structure and ground state.", "Learned potentials relaxed some other structures of this formula and put them higher, and DFT didn't calculate them, so one may still be lower.", "The magnetic order is undecided, since the lowest states are too close to rank with confidence.", "In its magnetic order, a distortion strains the crystal by up to 0.2% and shifts atoms by up to 0.06 Å, which is averaged out in the structure that is given."]}, "run_times": {"this_property": ["r²SCAN single point with electric field gradients, 2 runs (18 atoms, spin-polarised): 5.5 min (240 k-points) and 8.8 min (576 k-points) on 16 vCPUs (AMD EPYC).", "r²SCAN single point (18 atoms, 288 k-points, spin-polarised): 7.9 min on 16 vCPUs (AMD EPYC).", "Together these used 5.9 vCPU-hours."]}}